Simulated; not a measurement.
{"step": "Al(CH3)3* → Al(CH3)2* + CH3*", "covered_by": "Cl*, 8 in the cell, or 7.2 a nm²", "face": "Mo(321)", "about": "Part of a network of reactions for the thermal atomic layer deposition of Mo on itself. The slab was cut from the crystal at rev-vdW-DF2's lattice (a = 3.149 Å), and is 8.2 Å thick, with its lowest 45% of atoms held. It has narrow (110) terraces, between close-packed steps. In rev-vdW-DF2's tests of this slab with Cl, CO and an adatom, a finer k-mesh than the energies' moved an energy of adsorption by up to 0.02 eV (0.9%), a wider cell (where the site was the same) by 0.010 eV (0.5%), and more held layers by 0.007 eV (0.4%), where the percentages are of those energies' mean size.", "method": "Plane-wave PAW DFT in our DFT code. rev-vdW-DF2 made the structures and vibrations, from starts that learned potentials proposed, and r²SCAN+rVV10, optB88-vdW and RPBE are single points on those structures. optB88-vdW is close kin to rev-vdW-DF2, so their agreement shows little. RPBE has no dispersion, so it binds large fragments too weakly, to the slab and to each other. A star marks what is adsorbed. Energies are electronic, with no zero-point energy unless they say so. PET-MAD ran with D3 dispersion. The slab is Mo66, with its lowest 30 atoms held, in a cell of 1.11 nm² by 25 Å, with a dipole correction. Its k-mesh is 2×2 shifted for structures and 3×3 for energies, which are extrapolated from a Gaussian smearing of 0.2 eV. Each energy had a search for lower electronic states. rev-vdW-DF2's also tested for a magnet, and the other methods have spin only where it found one. In a bond or a structure the slab's atoms are marked (s) and the layer's (l), and z is from the slab's highest atom under the layer alone. Atoms count as bonded within 1.22 times the sum of their covalent radii plus 0.1 Å, and hollows of different stacking aren't told apart. Wavenumbers are with the slab held still, so by the reduced mass the stretch of a bond to one of its atoms is too low, by up to about half where that atom is much the lighter. The layer is held still too, so the stretch of a heavy atom's bond to one of its light atoms can be several times too low. The layer's copies are spectators, and whatever the equation names is added to them. Every structure has that same count, which stay whole on the slab but are arranged anew, and its energy is taken against the layer alone, as its own search arranged it, which needn't be the lowest way. What is added can squeeze the spectators into the rest of a small cell, which can cost more than on a wide face at this coverage. Only a metal atom that is added, bare or in a complex, may bond to spectators, and not if one of its ligands is their like. Any other bond to one counts as another species, and so as another step. Whether such a layer would form, or last at a process's temperature, isn't tested here. Each reactant and product is at its lowest found, in a cell of its own with the whole layer. But Al(CH3)3* was sought by landing the free molecule, so a lower form may lie behind a barrier. A path may pass through such a form, and the values still count from the given one.", "the_layer_alone_in_rev-vdW-DF2": {"copies_by_their_bonds": {"Cl to 2 Mo": 5, "Cl to 3 Mo": 3}}, "search": "The learned potential PET-MAD began 18 scans and 40 guesses with the bonds half made, tried tops in 80 further arrangements of the spectators, and refined the lowest. DFT tried 3 of its lowest paths, and a lower one may exist. Moves between sites, of the spectators too, are taken to be faster than the step.", "known_errors": ["Against 15 barriers of small molecules on Ru, Rh, Ir and NiAl, derived from measurements (three are those of functionals that match molecular beams, one of them RPBE), the mean absolute error was 0.41 eV (46% of the mean size) in rev-vdW-DF2, 0.50 (55%) in r²SCAN+rVV10, 0.35 (39%) in optB88-vdW and 0.16 (18%) in RPBE. On average rev-vdW-DF2 put the 7 from the gas 0.56 eV (77%) too low, the 5 splittings on the surface 0.29 eV (31%) too low and the 3 recombinations 0.28 eV (22%) too high. In rev-vdW-DF2, 29 differences between them of over 0.2 eV (0.87 on average) were 58% off, and 86% had the right sign. So rev-vdW-DF2 missed our pass mark (0.2 eV and 25%, with differences under 50% off and 85% right in sign). RPBE met it. Trends between faces are barely tested. No measured case had a halogen, a precursor or a large ligand, or was on Mo or a silicide.", "In all 26 whole reactions that were checked against tabulated enthalpies (of metal halides, carbonyls and RuO₄), all four methods put the way from the gaseous precursor to the film too far uphill, by a mean 1.6 to 1.9 eV a molecule (47% to 57% of the mean size). Their spread doesn't show this error, and how it's shared among the steps is unknown.", "That check is of clean faces. Among spectators only two values were checked, water's binding among O on Ru and CO's barrier to burning among O on Rh (with 0.44 of a layer, against the measured 0.5), and the mean absolute error was 0.18 eV (20% of the mean size) in rev-vdW-DF2, 0.33 (37%) in r²SCAN+rVV10, 0.18 (21%) in optB88-vdW and 0.27 (30%) in RPBE. These are too few for a pass.", "A lower arrangement may exist. A fragment that is no step's reactant has seldom had such a start.", "Of 161 random states and tops on covered faces, a search twice as long from another seed found one lower by over 0.1 eV for 29 (18%), by 1.12 eV at most, and only a higher one for 25. It found one for 1 of the 2 that had none.", "In 14 random cases with no spin in the narrower cells, VASP's r²SCAN+rVV10 gave the saddles' heights over their two ends within 0.008 eV of this program's on average (1.0% of their mean size), and 0.04 eV at worst."], "outcome": "The top is a saddle that was converged on DFT's forces, with a negative curvature along its mode. DFT relaxations from its two sides gave the structures before and after it. Those could stop at 0.05 eV/Å, so either may be a shelf and no true minimum.", "top_above_the_reactants_eV": {"covered": {"rev-vdW-DF2": 0.09, "r²SCAN+rVV10": 0.15, "optB88-vdW": 0.07, "RPBE": 0.05, "range": "0.10 eV, of values near zero (0.08 eV without RPBE)"}, "clean": {"rev-vdW-DF2": 0.01, "r²SCAN+rVV10": -0.02, "optB88-vdW": 0.04, "RPBE": 0.11}}, "top_above_the_free_molecule_eV": {"covered": {"rev-vdW-DF2": -0.53, "r²SCAN+rVV10": -0.77, "optB88-vdW": -0.38, "RPBE": 1.5, "range": "2.27 eV, 286% of their mean size (0.39 eV without RPBE)", "signs": "differ, but only by RPBE's"}, "clean": {"rev-vdW-DF2": -2.46, "r²SCAN+rVV10": -2.86, "optB88-vdW": -2.33, "RPBE": -1.18}}, "rise_of_the_top_from_the_clean_face_eV": {"rev-vdW-DF2": 1.93, "r²SCAN+rVV10": 2.09, "optB88-vdW": 1.95, "RPBE": 2.68, "range": "0.75 eV, 35% of their mean size (0.16 eV without RPBE)", "signs": "agree"}, "entrance": "PET-MAD pressed the molecule through the layer onto the slab and lifted it off in several ways, and DFT relaxed only the highest point of the lowest one or two, with the height of its centre held and springs that keep its bonds from stretching far, which can raise it. A point whose layer then moved by over 0.8 Å is passed over, so the easiest way in may be lower. It lay 3.8 Å from the slab, and at -0.24 eV against the free molecule in rev-vdW-DF2. So no clear barrier over the gas was seen, but the potential may hide one further in.", "rates": {"about": "By transition-state theory, at kT/h over the highest in free energy of the top and the two sides, with no tunnelling, diffusion or count of equivalent paths. Where two fragments meet, a constant is per site, and is to be multiplied by both coverages. The adsorbate's atoms vibrate harmonically on a rigid slab, with imaginary modes and those under 50 cm⁻¹ raised to that, which understates the entropy of what is loosely bound. They leave out the layer's own vibrations and the entropy of its arrangements. The products apart have no energy here, so no rise to them is counted.", "°C": [200, 300, 400], "forward": {"rev-vdW-DF2_zero_point_change_to_the_top_eV": -0.04, "rev-vdW-DF2_prefactor_over_the_top_at_300_°C_per_s": "3.5e+13", "log10_rate_constant_per_s": {"rev-vdW-DF2": [12.9, 13.1, 13.1], "r²SCAN+rVV10": [12.3, 12.5, 12.7], "optB88-vdW": [13.0, 13.1, 13.1], "RPBE": [13.0, 13.1, 13.1], "range": [0.7, 0.6, 0.4], "range_without_RPBE": [0.7, 0.6, 0.4]}}, "from_the_gas": {"about": "Of an ideal gas that is trapped at every collision, and then either leaves or takes this step, on 15 sites a nm². It assumes a free way to where the path begins, which may be a ready hole in the layer, so the real chance may be orders of magnitude lower.", "collisions_per_site_and_s_at_10_Pa": [9500.0, 8600.0, 8000.0], "log10_chance_per_collision_if_the_way_in_is_free": {"rev-vdW-DF2": [-1.5, -2.4, -3.0], "r²SCAN+rVV10": [0.0, -0.4, -1.1], "optB88-vdW": [-3.2, -3.8, -4.2], "RPBE": [-23.4, -20.5, -18.4], "range": [23.4, 20.1, 17.3], "range_without_RPBE": [3.2, 3.4, 3.1]}}}, "in_rev-vdW-DF2": {"apart": {"Al(CH3)3*": "Al to 5 Mo; C to 1 Mo (×2); H to 1 Mo", "CH3*": "C to 2 Mo"}, "along_the_path": {"before": {"eV_against_the_top_on_the_structures_mesh": -0.04, "parting_Al1–C10_Å": 2.42, "bonded": "Al to 3 Mo; C to 1 Mo; C to 2 Mo; H to 1 Mo"}, "top": {"eV_against_the_top_on_the_structures_mesh": 0.0, "parting_Al1–C10_Å": 3.04, "bonded": "Al to 3 Mo; C to 2 Mo"}, "after": {"eV_against_the_top_on_the_structures_mesh": -0.08, "parting_Al1–C10_Å": 3.39, "bonded": "Al to 2 Mo; C to 1 Mo; C to 2 Mo; Al to a spectator's Cl"}}, "at_the_top": {"bonds_to_the_slab_Å": {"Al1–Mo(s)": [2.75, 2.76, 3.19], "C10–Mo(s)": [2.31, 2.34]}, "own_bonds_Å": {"Al1–C2": 2.0, "Al1–C6": 1.97}, "bader_charge_e": -0.03, "bader_charges_e": {"Al1": 1.8, "C2": -0.74, "C6": -0.71, "C10": -0.46}, "work_function_eV": {"the_layer_alone": 5.08, "with_it": 4.65}, "wavenumbers_cm-1": "39i 93 111 132 147 163 174 181 210 240 274 368 418 497 540 550 615 625 638 659 688 1166 1176 1217 1313 1331 1368 1399 1400 1412 2758 2812 2934 2935 2941 2990 3005 3014 3027", "to_the_nearest_spectators_Å": ["H5–Cl(l) 2.63", "H11–Cl(l) 2.73", "H13–Cl(l) 2.83"], "structure_Å": "Al1 0.00 0.00 1.54; C2 -1.63 1.15 1.69; H3 -1.43 2.00 2.36; H4 -2.30 0.44 2.21; H5 -2.28 1.52 0.87; C6 0.68 -0.62 3.28; H7 0.28 -1.62 3.51; H8 0.36 0.06 4.08; H9 1.78 -0.69 3.30; C10 1.27 2.73 1.92; H11 0.30 3.26 2.07; H12 1.18 1.87 2.60; H13 2.04 3.39 2.36; Mo(s) -0.66 1.20 -0.85; Mo(s) 1.33 -0.50 -0.82; Mo(s) 2.25 1.73 0.08; Mo(s) 0.42 3.55 -0.10; Cl(l) -4.37 3.09 0.66; Cl(l) 0.39 5.78 1.05; Cl(l) 3.42 5.25 0.74"}}, "notes": ["The clean face's top is no saddle.", "In RPBE the reactant lies above the free molecule at this structure, so barriers and rates from that state mean little there."], "doubts": ["Some of these results are doubtful; see the notes after them."], "notes_on_the_results": {"doubts": ["In rev-vdW-DF2 1 of 6 starts of Al(CH3)3* didn't stay as they were. The lowest of those became Al(CH3)2* + CH3*, 0.04 eV above the given state, which may be short-lived.", "In rev-vdW-DF2 1 of 5 starts of Al(CH3)3* on the clean face didn't stay as they were. The lowest of those became Al(CH3)2* + CH3*, 0.77 eV below the given state, which may be short-lived."]}, "run_times": ["a search for a fragment's layers with the learned potential PET-MAD (84 atoms): 1,745 s on 16 vCPUs (AMD EPYC).", "anneals by molecular dynamics, and relaxations with a learned potential, and not DFT (74 atoms): 164 s on one shared H100.", "relaxations with a learned potential, and not DFT (74 atoms): 1 s on one shared H100.", "rev-vdW-DF2 relaxation of a slab in our DFT code, 5 runs (74 atoms): 88 to 142 s each on 16 vCPUs (AMD EPYC, Intel Xeon).", "rev-vdW-DF2 single point on a slab in our DFT code, with a search for lower electronic states, 3 runs (74 to 87 atoms): 23 to 749 s each on 16 vCPUs (AMD EPYC, Intel Xeon).", "a search for a fragment's poses with the learned potential PET-MAD (79 atoms): 690 s on 16 vCPUs (AMD EPYC).", "a search for a step's saddles with the learned potential PET-MAD, 2 runs (79 to 87 atoms): 832 to 1,859 s each on 16 vCPUs (Intel Xeon).", "a search for a fragment's poses among spectators with the learned potential PET-MAD (87 atoms): 591 s on 16 vCPUs (Intel Xeon).", "rev-vdW-DF2 search for a saddle and its ends in our DFT code, with the learned potential PET-MAD choosing the steps (87 atoms): 760 s on 16 vCPUs (AMD EPYC).", "r²SCAN+rVV10 single point on a slab in our DFT code, with a search for lower electronic states, 2 runs (74 to 87 atoms): 201 to 648 s each on 16 vCPUs (AMD EPYC, Intel Xeon).", "optB88-vdW single point on a slab in our DFT code, with a search for lower electronic states, 2 runs (74 to 87 atoms): 78 to 247 s each on 16 vCPUs (AMD EPYC, Intel Xeon).", "RPBE single point on a slab in our DFT code, with a search for lower electronic states, 2 runs (74 to 87 atoms): 65 to 98 s each on 16 vCPUs (AMD EPYC, Intel Xeon).", "rev-vdW-DF2 force constants of an adsorbate by finite differences in our DFT code, 3 runs (87 atoms): 377 to 1,038 s each on 16 vCPUs (AMD EPYC, Intel Xeon)."]}